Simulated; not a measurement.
{"formula": "Y6TeS12", "space_group": "R-3", "property": "orbital make-up of the electronic states", "method": {"name": "r²SCAN, with Löwdin's projections of the states", "program": "our DFT code", "known_error": "In our tests on 61 crystals, our DFT code and VASP agreed within 0.05 eV on a centre and 1 point on a share nine times in ten, but another choice of orbitals often changes a share by 10 to 60% of itself, and typically moves a centre by 0.1 eV, or by 0.3 for an early metal's d and 0.7 for a metal's p."}, "notes": ["Our DFT code projects the states on free atoms' orbitals, made orthogonal by Löwdin's method, and our own script averages over energy, so counts and shares are approximate.", "A shell's centre is the mean energy of the middle 80% of its filled states, over all its element's atoms, and its marks are the means around their 10% and 90% points. Its count includes its share of the bonds, so a formally empty shell has one too.", "Energies are from the Fermi level, and states are counted down to −17 eV. A shell may have gaps between its marks, so its centre is a mean and needn't be a level. Weight in a distant band can pull a mark far out, and the centre too.", "Densities of states are of both spins, and are converged to about 5%, except beside narrow peaks and in dips. Those at the Fermi level are averaged over about 0.1 eV, so beside a steep edge they take in its tail.", "The rest of the states lies in shells that aren't named, such as most elements' outer s, or in no orbital, as between the atoms. Most metals' empty p shells aren't projected on, so their neighbours' counts and shares take in part of that weight.", "The d shell of Y is wide enough to take in part of the neighbours' states, so its weight in the filled states and at the Fermi level can be too high.", "These states are calculated without spin–orbit coupling, which would split Te 5p."], "structure": {"cell": {"a": 11.758, "c": 11.38}, "sites": [["Y", "18f", 0.0431, 0.2667, 0.6336], ["Te", "3a", 0, 0, 0], ["S", "18f", 0.0308, 0.2184, 0.3966], ["S", "18f", 0.0704, 0.2098, 0.8836]], "relaxed_in": "r²SCAN", "starting_structure": "a calculated one from the Alexandria database"}, "values": {"filled_shells": {"Y 4d": {"electrons_per_atom": 1.7, "centre_eV": null, "lower_mark_eV": null, "upper_mark_eV": -0.8}, "Te 5s": {"electrons_per_atom": 1.7, "centre_eV": -12.48, "lower_mark_eV": -14.9, "upper_mark_eV": -7.0}, "Te 5p": {"electrons_per_atom": 3.0, "centre_eV": null, "lower_mark_eV": null, "upper_mark_eV": -2.3}, "S 3p": {"electrons_per_atom": 4.7, "centre_eV": -1.9, "lower_mark_eV": -3.9, "upper_mark_eV": -0.5}}, "states_at_the_fermi_level_per_eV_per_atom": null, "mean_states_per_eV_per_atom_in_ranges_from_the_fermi_level": {"−1.5 to 0 eV": 0.91, "−0.3 to 0 eV": 0.74, "0 to 0.3 eV": 0.044, "0 to 1.5 eV": 0.069}, "shares_at_the_fermi_level_percent": {"S 3p": 90, "Y 4d": 7, "Te 5s": 1, "the rest": 3}, "states_at_the_fermi_level_per_eV_per_atom_of_its_element": null}, "ground_state": {"method": "r²SCAN", "program": "our DFT code", "energy_above_hull_meV_per_atom": 85, "magnetic_order": "none"}, "notes_on_the_results": {"notes": ["Part of Y 4d lies far down, among the s bands, which pull its lower mark down to −11.5 eV, and can pull its centre too, which comes out at −3.17 eV, so neither is given as a value.", "Part of Te 5p lies far down, among the s bands, which pull its lower mark down to −12.5 eV, and can pull its centre too, which comes out at −6.06 eV, so neither is given as a value.", "No value is given for the states at the Fermi level, since the states vary too steeply with energy there for an average to describe them.", "Within 1.5 eV of the Fermi level the density of states, per eV and atom and averaged over about 0.1 eV, is highest (1.17) at −0.90 eV. Within 1.5 eV of the Fermi level it is lowest (0.014) at the upper end of that range.", "The remaining notes are on the crystal's structure and ground state.", "The ground state's Fermi level lies about 1.6 eV below a gap of about 0.8 eV, with 2 holes between them for every 19 atoms."]}, "run_times": {"this_property": ["Our DFT code, r²SCAN single point with density of states (19 atoms, 5×5×5 k-mesh, 9×9×9 k-mesh for the density of states): 44 s on 16 vCPUs (AMD EPYC)."]}}